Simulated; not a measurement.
{"film": "amorphous In–Zn oxide (In:Zn = 1:3)", "defect": "one H in an oxygen vacancy", "method": "Plane-wave PAW DFT in VASP 6.6.1, with the potentials In_d, Ga_d_GW, Zn, O and H, at 450 eV, in a periodic amorphous cell of about 72 metal atoms, made self-consistent at the one k-point (¼, ¼, ¼). Each run begins with a rough one in PBEsol, which in a charged cell gives a BRMIX warning, as it starts from neutral atoms. Every run is a single point at a structure that r²SCAN relaxed in our DFT code, in a cell that a learned potential had quenched. A defect's structure is a minimum from a search about one site. It needn't be the lowest there, nor its charge the stable one. The cell has one defect for about 100 O, and a uniform background cancels any charge. Its O are matched to the perfect film's by the least movement, which also names any vacant site, and a distance from the defect is from the nearest of that site and its H. r²SCAN and LAK are meta-GGAs, and HSE06 is a screened hybrid. A shift is a core electron's binding energy, as XPS sees it, less its element's mean in the perfect cell. An initial-state shift has no hole, and is that of the depth of r²SCAN's 1s level, for the metals too. A shift with the hole comes from the cost in total energy of taking an electron from one atom's O 1s, In 3d, Ga 2p or Zn 2p shell and out of the cell, while the valence electrons relax, without spin, and the atoms and the other core electrons are held. That cost less the 1s level's depth is set against its mean over eight O, or two atoms of that metal, drawn at random from the perfect cell, and the difference is added to the initial-state shift. A defect's cell is aligned with the perfect one on the levels of the half of the atoms that lie furthest from the defect. The atoms described are any hydroxyl's O, the nearest metal to any H on metal and, where electrons are trapped, the nearby metal or pair of metals whose spheres gain most s electrons in r²SCAN. Beside an H, those must also match the metals that hold the electrons in our DFT code. If that leaves no O or no metal, the most changed one is added, which is that within 4 Å whose 1s level the defect moves most, up or down. In, Ga and Zn count as bonded to O within 2.65, 2.35 and 2.5 Å, and to H within 2.45, 2.2 and 2.25, and H to O within 1.3.", "film's_making": "The film is modelled by 7 cubic, periodic and stoichiometric cells of 153 atoms, with no surface and no hydrogen of their own. A learned potential cooled each from a melt, at 30 K/ps from 1,900 to 700 K, at no pressure. Most compositions were cooled more slowly, but those like this one then tend to crystallise. 3 more of this film's cells were dropped for beginning to crystallise. r²SCAN relaxed the cells to zero pressure, though a cube keeps a shear stress of about 1 GPa, and aged them: it put a vacancy (neutral, and +2) or a proton at each O, or a hydride beside each metal atom, relaxed, undid that and relaxed again, and kept any form that was over 0.04 eV lower with no O–O or metal–metal bond. A wider search can still find lower ones. A sputtered or ALD film isn't made so, and its structure may differ.", "known_errors": "An initial-state shift can have the wrong sign beside a defect: in our first 450 or so defects, r²SCAN's hole added 0.4 to 1.0 eV at a hydroxyl, and took 0.3 to 1.0 eV from a metal with trapped electrons, 0.2 ± 0.1 from a hydride's metal and 0.1 ± 0.2 from an O beside a vacancy. Beside a charged defect that was alone, with no free carriers, the shifts would be roughly 0.2 eV higher for each positive charge and lower for each negative one, which can be 100% of them, and that isn't added. The few drawn atoms leave the zero of the shifts with a hole unsure by about 0.04 eV, or 8% of a shift of 0.5 eV. In five defects' cells, a cutoff of 600 eV or four k-points moved r²SCAN's shifts by at most 0.01 eV, or 2% of their mean size. Between gases, such shifts were within about 5% of those of PySCF with all electrons, though each metal had only two or three gases. No larger cell was tried, and no second code has repeated a film.", "lab_check": "Against hydroxyls' measured O 1s shifts in eight crystalline hydroxides and oxyhydroxides, r²SCAN's were 14% (0.16 eV) off on average, mostly too small, which passes our bar of 25%. LAK's and HSE06's were 12% off. In amorphous InGaZnO₄, ZnGa₂O₄ and ZnAl₂O₄, seven separations of O 1s from a metal's line, less the same in that metal's own oxide, were 92% (0.23 eV) off in r²SCAN, which misses that bar, though the sources themselves scatter by 0.1 to 0.3 eV. The shifts of metal–metal bonds in GaSe and InSe had the right sign and were 33% too small, but are too few for a test. No shift at a vacancy or a hydride was checked.", "series": "XPS shifts: single H atoms in oxygen vacancies in amorphous In–Zn oxide (In:Zn = 1:3)", "cell": {"name": "cell 4, site 100", "atoms_with_no_defect": "In18 Zn54 O81", "side_Å": 12.36, "film's_density_g/cm³": 6.03}, "charge": "+1", "hydrogen_is": "H on metal", "metals_about_the_vacant_site_in_the_perfect_film": "InZn3", "atoms_within_4_Å_of_the_defect_or_described_below,_by_their_numbers_in_this_cell,_xyz_in_Å": "the vacant site: 0.28 0.39 -0.21; H 152: 0.00 0.00 0.00; Zn 49: -1.66 0.13 0.27; Zn 63: 0.64 -1.58 -0.24; In 10: 0.87 0.79 -2.53; Zn 18: 1.93 2.03 0.49; O 96: 1.85 -0.96 -1.78; O 120: 2.24 2.05 -1.42; O 132: 0.11 -1.32 2.58; O 144: 1.08 1.81 2.25; O 84: -2.14 2.03 0.54; O 108: -0.87 2.16 -2.39; O 131: -0.59 -2.81 -1.03; O 91: -2.73 -0.25 -1.35; O 76: -2.51 -1.49 1.14; Zn 36: -0.88 2.30 2.06; O 89: 2.07 -2.65 0.61; Zn 52: 0.78 0.24 3.36; Zn 64: -1.98 0.55 -3.01; O 110: -0.39 -0.61 -3.64; In 17: -2.65 -2.35 -0.87; O 113: -2.02 0.91 2.91; Zn 26: 1.91 -2.08 2.52; Zn 68: 3.93 0.90 -1.52; O 123: 1.51 4.00 0.69; Zn 39: 3.27 -2.13 -0.81; In 0: -1.87 -1.50 3.19", "atoms": [{"line": "O 1s of atom 96", "is": "the most changed O within 4 Å", "neighbours_(and_how_many_O_each_metal_has)": "Zn at 2.06 Å (3 O), Zn at 2.08 Å (4 O), Zn at 2.09 Å (5 O), In at 2.14 Å (5 O)", "from_the_defect_Å": 2.6, "in_the_perfect_film": "Zn at 1.99 Å (5 O), Zn at 2.04 Å (4 O), Zn at 2.08 Å (4 O), In at 2.19 Å (6 O)", "moved_from_there_Å": 0.17, "initial-state_shift_in_r²SCAN_eV": -0.24, "of_which_the_change_from_the_perfect_film_eV": 0.29, "shift_with_the_hole_eV": {"r²SCAN": -0.42, "LAK": -0.44, "HSE06": -0.42}}, {"line": "Zn 2p of atom 49", "is": "the nearest metal to an H on metal", "neighbours": "O at 1.97, 1.98 and 2.03 Å; H at 1.68 Å; nearest metal Zn at 2.91 Å", "from_the_defect_Å": 1.68, "in_the_perfect_film": "O at 1.97, 1.98, 1.99 and 2.07 Å; nearest metal Zn at 2.85 Å", "moved_from_there_Å": 0.13, "initial-state_shift_in_r²SCAN_eV": 0.73, "of_which_the_change_from_the_perfect_film_eV": 0.6, "shift_with_the_hole_eV": {"r²SCAN": 0.41, "LAK": 0.41, "HSE06": 0.41}}], "other_atoms_within_4_Å": {"columns": "the atom (and its neighbours), its distance from the defect in Å, its initial-state shift in r²SCAN, and the change in that from the perfect film, in eV", "rows": ["Zn 63 (3 O and 1 H, was 4 O) 1.72 0.41 0.56", "In 10 (5 O, was 6 O) 2.42 0.62 0.29", "Zn 18 (4 O, was 5 O) 2.43 0.57 0.35", "O 120 (In2Zn2, was In3Zn2) 2.83 0.41 0.26", "O 132 (InZn2) 2.90 -0.52 -0.02", "O 144 (InZn4) 2.95 0.61 0.28", "O 84 (InZn3) 3.00 0.38 0.17", "O 108 (In2Zn2) 3.03 0.25 0.17", "O 131 (In2Zn2) 3.05 -0.05 -0.04", "O 91 (In2Zn2) 3.05 -0.13 0.01", "O 76 (In3Zn) 3.13 0.03 0.01", "Zn 36 (4 O) 3.19 0.46 0.05", "O 89 (InZn3) 3.42 0.09 0.05", "Zn 52 (4 O) 3.46 0.15 0.06", "Zn 64 (4 O) 3.60 -0.19 -0.05", "O 110 (In3Zn) 3.63 0.34 0.03", "In 17 (6 O) 3.65 -0.19 -0.01", "O 113 (InZn3) 3.66 0.19 0.04", "Zn 26 (4 O) 3.78 -0.12 0.03", "Zn 68 (4 O) 3.90 -0.06 0.18", "O 123 (In2Zn2) 3.91 0.18 0.05", "Zn 39 (4 O) 3.96 -0.06 0.11", "In 0 (6 O) 3.99 -0.16 -0.02"]}, "initial-state_shifts_in_r²SCAN_of_the_cell's_80_O": {"mean_change_from_the_perfect_film_of_the_13_within_4_Å_eV": 0.1, "greatest_eV": {"here": 0.75, "at_the_same_sites_in_the_perfect_film": 0.7}, "number_over_+0.8_eV": {"here": 0, "at_the_same_sites_in_the_perfect_film": 0}}, "rough_addition_to_the_shifts_beside_the_defect_if_it_were_alone,_with_no_background_or_free_carriers,_as_a_point_charge_in_the_film's_calculated_static_permittivity_eV": 0.2, "mean_seconds_for_one_hole_on_16_vCPUs,_with_the_last_two_starting_from_r²SCAN's_orbitals": {"the start in PBEsol": 198, "r²SCAN": 324, "LAK": 706, "HSE06": 2051}, "run_times": ["r²SCAN ground state, with core levels and field gradients, in VASP, 2 runs (153 atoms): 417 to 563 s each on 16 vCPUs (AMD EPYC).", "single points with a core hole in r²SCAN, then LAK, then HSE06, in VASP, 2 runs (153 atoms): 2,789 to 3,773 s each on 16 vCPUs (AMD EPYC, Intel Xeon).", "LAK ground state, with core levels and field gradients, in VASP (153 atoms): 632 s on 16 vCPUs (AMD EPYC).", "HSE06 ground state, with core levels and field gradients, in VASP (153 atoms): 2,135 s on 16 vCPUs (AMD EPYC)."]}